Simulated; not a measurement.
{"fragment": "AlH3(N(CH3)3)", "formula": "AlC3H12N", "covered_by": "CH3*, 12 in the cell, or 8.8 a nm²", "face": "γ-TiAl(110)", "about": "Part of a network of reactions for the thermal atomic layer deposition of TiAl on itself. The slab was cut from the crystal at rev-vdW-DF2's lattice (a = 2.808, c = 4.064 Å), and is 8.4 Å thick, with its lowest 57% of atoms held and Al outermost. Its indices are those of the usual four-atom cell, whose a is √2 times that one. In rev-vdW-DF2 it had the lowest surface energy, by only 1 to 3%, of 8 endings of 5 low-index faces that aren't polar, each in its smallest cell, at chemical potentials midway between those of the film's equilibria with its two neighbouring solids. In rev-vdW-DF2's tests of this slab with Cl, CO and an adatom, a finer k-mesh than the energies' moved an energy of adsorption by up to 0.02 eV (1.3%), a wider cell (where the site was the same) by 0.02 eV (1.4%), and more held layers by 0.09 eV (6.0%), where the percentages are of those energies' mean size. The film is taken to be this form of the crystal, though it may grow in another, or be amorphous. The clean slab has no moment in rev-vdW-DF2, but r²SCAN+rVV10 has a magnetic state that is 5 meV an atom lower, which isn't used.", "method": "Plane-wave PAW DFT in our DFT code. rev-vdW-DF2 made the structures and vibrations, from starts that learned potentials proposed, and r²SCAN+rVV10, optB88-vdW and RPBE are single points on those structures. optB88-vdW is close kin to rev-vdW-DF2, so their agreement shows little. RPBE has no dispersion, so it binds large fragments too weakly, to the slab and to each other. A star marks what is adsorbed. Energies are electronic, with no zero-point energy unless they say so. PET-MAD ran with D3 dispersion. The slab is Al48Ti36, with its lowest 48 atoms held, in a cell of 1.37 nm² by 30 Å, with a dipole correction. Its k-mesh is 2×2 shifted for structures and 3×3 for energies, which are extrapolated from a Gaussian smearing of 0.2 eV. Each energy had a search for lower electronic states. rev-vdW-DF2's also tested for a magnet, and the other methods have spin only where it found one. In a bond or a structure the slab's atoms are marked (s) and the layer's (l), and z is from the slab's highest atom under the layer alone. Atoms count as bonded within 1.22 times the sum of their covalent radii plus 0.1 Å, and hollows of different stacking aren't told apart. Wavenumbers are with the slab held still, so by the reduced mass the stretch of a bond to one of its atoms is too low, by up to about half where that atom is much the lighter. The layer is held still too, so the stretch of a heavy atom's bond to one of its light atoms can be several times too low. The layer's copies are spectators, and whatever the equation names is added to them. Every structure has that same count, which stay whole on the slab but are arranged anew, and its energy is taken against the layer alone, as its own search arranged it, which needn't be the lowest way. What is added can squeeze the spectators into the rest of a small cell, which can cost more than on a wide face at this coverage. Only a metal atom that is added, bare or in a complex, may bond to spectators, and not if one of its ligands is their like. Any other bond to one counts as another species, and so as another step. Whether such a layer would form, or last at a process's temperature, isn't tested here.", "the_layer_alone_in_rev-vdW-DF2": {"copies_by_their_bonds": {"C to 1 Al": 10, "C to 1 Al and 2 Ti; H to 1 Ti (×2)": 2}, "it_rebuilds_the_face": "It moves atoms of the slab by up to about 1.5 Å."}, "known_errors": ["Against 9 binding energies of H, O and small molecules on Ru, Rh and Ir, derived from measurements, the mean absolute error was 0.33 eV (29% of the mean size) in rev-vdW-DF2, 0.49 (43%) in r²SCAN+rVV10, 0.33 (29%) in optB88-vdW and 0.29 (25%) in RPBE. In rev-vdW-DF2, all of them were too strong. RPBE's error is mostly that of NH₃ and two alkanes, which it binds too weakly or not at all. In rev-vdW-DF2, 7 differences between them of over 0.2 eV (0.61 on average) were 25% off, and 100% had the right sign. So rev-vdW-DF2 missed our pass mark (0.2 eV and 25%, with differences under 50% off and 85% right in sign). Trends between faces are barely tested. No measured case had a halogen, a precursor or a large ligand, or was on Mo or a compound.", "In all 26 whole reactions that were checked against tabulated enthalpies (of metal halides, carbonyls and RuO₄), all four methods put the way from the gaseous precursor to the film too far uphill, by a mean 1.6 to 1.9 eV a molecule (47% to 57% of the mean size). Their spread doesn't show this error, and how it's shared among the steps is unknown.", "That check is of clean faces. Among spectators only two values were checked, water's binding among O on Ru and CO's barrier to burning among O on Rh (with 0.44 of a layer, against the measured 0.5), and the mean absolute error was 0.18 eV (20% of the mean size) in rev-vdW-DF2, 0.33 (37%) in r²SCAN+rVV10, 0.18 (21%) in optB88-vdW and 0.27 (30%) in RPBE. These are too few for a pass.", "A lower arrangement may exist. A fragment that is no step's reactant has seldom had such a start.", "Of 161 random states and tops on covered faces, a search twice as long from another seed found one lower by over 0.1 eV for 29 (18%), by 1.12 eV at most, and only a higher one for 25. It found one for 1 of the 2 that had none.", "In 14 random cases with no spin in the narrower cells, VASP's r²SCAN+rVV10 gave the saddles' heights over their two ends within 0.008 eV of this program's on average (1.0% of their mean size), and 0.04 eV at worst."], "search": "The learned potential PET-MAD relaxed 112 starts, and then 128 changes to the lowest. The starts brought the free molecule down onto the layer or into a hole in it, or took its poses from the clean face, so a lower form may lie behind a barrier. One more lay on top of the layer, with its bonds held until DFT took over. Some were set aside, as two spectators came within bonding distance (37 starts); it broke up (13 starts); one of the slab's atoms left its site (1 start). Another learned potential relaxed the lowest again. DFT relaxed 7 of the proposed structures. The given state is from one that was taken from the path of a step.", "reaction": "AlH3(N(CH3)3)(g) → AlH3(N(CH3)3)*", "its_energy_eV": {"covered": {"rev-vdW-DF2": -1.46, "r²SCAN+rVV10": -1.75, "optB88-vdW": -1.49, "RPBE": -0.06, "range": "1.69 eV, 142% of their mean size (0.29 eV without RPBE)", "signs": "agree"}, "clean": {"rev-vdW-DF2": -1.9, "r²SCAN+rVV10": -2.16, "optB88-vdW": -1.82, "RPBE": -1.03}}, "rise_from_the_clean_face_eV": {"rev-vdW-DF2": 0.44, "r²SCAN+rVV10": 0.41, "optB88-vdW": 0.33, "RPBE": 0.97, "range": "0.64 eV, 119% of their mean size (0.11 eV without RPBE)", "signs": "agree"}, "entrance": "PET-MAD pressed the molecule through the layer onto the slab and lifted it off in several ways, and DFT relaxed only the highest point of the lowest one or two, with the height of its centre held and springs that keep its bonds from stretching far, which can raise it. A point whose layer then moved by over 0.8 Å is passed over, so the easiest way in may be lower. It lay 4.8 Å from the slab, and at 0.20 eV against the free molecule in rev-vdW-DF2. It was still 1.5 Å above the layer there, so that energy probably comes from bending the molecule or rearranging the layer, which weren't told apart. It may be a real cost of getting ready to bind, or may be the search's. The layer moved by up to 0.5 Å in that relaxation, so a point further in may lie higher.", "in_rev-vdW-DF2": {"bonded": "Al to 4 Al and 1 Ti; H to 1 Al (×3)", "bonded_on_the_clean_face": "Al to 4 Al and 1 Ti; H to 1 Al and 2 Ti; H to 1 Al (×2)", "bonds_to_the_slab_Å": {"Al1–Al(s)": [2.67, 2.72, 2.74, 3.05], "Al1–Ti(s)": [2.82], "H15–Al(s)": [1.83], "H16–Al(s)": [1.73], "H17–Al(s)": [1.77]}, "own_bonds_Å": {"Al1–N6": 2.11, "C2–N6": 1.48, "N6–C7": 1.49, "N6–C11": 1.49, "Al1–H15": 1.74, "Al1–H16": 1.85, "Al1–H17": 1.81}, "bader_charge_e": -0.93, "bader_charges_e": {"Al1": 1.54, "C2": 0.28, "N6": -1.12, "C7": 0.28, "C11": 0.28}, "work_function_eV": {"the_layer_alone": 4.35, "with_it": 3.56}, "wavenumbers_cm-1": "53 69 85 124 159 190 240 254 289 301 304 331 417 424 493 558 660 733 803 979 980 1006 1037 1052 1078 1082 1141 1206 1223 1229 1294 1307 1386 1390 1412 1422 1429 1432 1435 1447 1451 1461 2930 2932 2937 3011 3015 3020 3042 3049 3074", "to_the_nearest_spectators_Å": ["H3–H(l) 2.25", "H10–H(l) 2.26", "H15–H(l) 2.29"], "structure_Å": "Al1 0.00 0.00 0.67; C2 -1.83 -0.25 3.02; H3 -2.47 -0.85 2.36; H4 -2.06 0.81 2.89; H5 -2.02 -0.55 4.07; N6 -0.41 -0.50 2.68; C7 -0.11 -1.93 2.96; H8 -0.38 -2.17 4.00; H9 -0.70 -2.56 2.28; H10 0.96 -2.12 2.80; C11 0.46 0.35 3.53; H12 1.51 0.17 3.29; H13 0.23 1.41 3.34; H14 0.28 0.12 4.60; H15 1.23 1.20 0.92; H16 1.36 -1.21 0.94; H17 -1.32 1.21 0.92; Ti(s) -0.13 -0.20 -2.14; Al(s) -2.08 -1.61 -0.87; Al(s) 1.80 -1.55 -0.70; Al(s) -2.01 1.21 -0.71; Al(s) 1.81 1.28 -0.81; H(l) -4.65 -0.33 2.19; H(l) 1.46 -4.25 2.23; H(l) 2.29 2.85 2.10"}, "doubts": ["Some of these results are doubtful; see the notes after them."], "notes_on_the_results": {"doubts": ["AlH3(N(CH3)3)*, with the layer, moves an atom of the slab by about 1.83 Å, so it doesn't simply lie on the face as that was cut.", "On PET-MAD 15 of 112 starts of AlH3(N(CH3)3)* broke up, so it may split where it reaches the slab, as most of those starts put it in a ready hole in the layer. Its state is only the lowest that stayed whole.", "The layer itself may not last. In rev-vdW-DF2 a structure of it in which one of the slab's atoms left its site lay 0.18 eV lower, and was set aside."]}, "run_times": ["a search for a fragment's layers with the learned potential PET-MAD (172 atoms): 9,040 s on 16 vCPUs (AMD EPYC).", "anneals by molecular dynamics, and relaxations with a learned potential, and not DFT (132 atoms): 129 s on one shared H100.", "relaxations with a learned potential, and not DFT, 2 runs (132 to 149 atoms): 2 to 3 s each on one shared H100.", "rev-vdW-DF2 relaxation of a slab in our DFT code, 12 runs (132 to 149 atoms): 113 to 873 s each on 16 vCPUs (AMD EPYC, Intel Xeon).", "rev-vdW-DF2 single point on a slab in our DFT code, with a search for lower electronic states, 7 runs (132 to 149 atoms): 39 to 1,431 s each on 16 vCPUs (AMD EPYC, Intel Xeon).", "a search for a fragment's poses with the learned potential PET-MAD (101 atoms): 606 s on 16 vCPUs (AMD EPYC).", "a search for a fragment's poses among spectators with the learned potential PET-MAD (149 atoms): 4,200 s on 16 vCPUs (Intel Xeon).", "r²SCAN+rVV10 single point on a slab in our DFT code, with a search for lower electronic states, 4 runs (132 to 149 atoms): 213 to 440 s each on 16 vCPUs (AMD EPYC, Intel Xeon).", "optB88-vdW single point on a slab in our DFT code, with a search for lower electronic states, 4 runs (132 to 149 atoms): 88 to 200 s each on 16 vCPUs (Intel Xeon).", "RPBE single point on a slab in our DFT code, with a search for lower electronic states, 4 runs (132 to 149 atoms): 44 to 300 s each on 16 vCPUs (AMD EPYC, Intel Xeon).", "rev-vdW-DF2 force constants of an adsorbate by finite differences in our DFT code, 3 runs (149 atoms): 727 to 2,286 s each on 16 vCPUs (Intel Xeon).", "rev-vdW-DF2 relaxation with a molecule's height held in our DFT code, with the learned potential PET-MAD choosing the steps, 2 runs (149 atoms): 211 to 432 s each on 16 vCPUs (AMD EPYC, Intel Xeon)."]}